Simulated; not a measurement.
{"material": "amorphous Ge₃₈S₃₂Te₃₀", "family": "selector and phase-change alloys", "design": {"base": "Ge", "second": "S", "second_percent": 32, "third": "Te", "third_percent": 30, "fourth": null, "fourth_percent": 0}, "nominal_atomic_percent": {"Ge": 38.0, "S": 32.0, "Te": 30.0}, "method": "One cell of this glass, which learned potentials quenched from the melt and DFT then relaxed. One cell's values scatter about the glass's. The melts were cooled under a load, which was chosen to bring six trial glasses near their measured densities. So fast a quench leaves more disorder than a real glass has, and the composition may really crystallise or unmix. VASP then calculated the cells in r²SCAN+rVV10 at one k-point, without spin. A cell counts as relaxed if no force is over 0.15 eV/Å. A learned potential proposes how the ions follow a strain or a field, and directions in which it slides are pinned. That can leave one cell's modulus a fifth too high. The moduli are Voigt's averages, an upper bound. Neighbours are counted within 0.4 Å of the sum of their covalent radii but not across four-membered rings, and their means are over the atoms. The mean bond length averages each kind of bond's median. The formation energy is from the elements' crystals and molecules, whose runs had their own cutoff and k-meshes, with no correction. The electrons' responses are plain r²SCAN's. The spectrum is of independent electrons on a finer mesh, with the empty bands raised by HSE06's shift. Tauc's line is fitted where α is 100,000 to 400,000 per cm. The index is at 1550 nm, from that spectrum alone. The index leaves out the defects' absorption, below the Tauc gap or under 0.25 eV in r²SCAN. A nearly gapless cell's index can be a fifth from the others'.", "check_against_measurements": {"summary": "Against measurements on chalcogenide films and glasses, this method's mean error, and its root-mean-square error in a change, were: density 3% low and 4% (32 cases, and 1 with no value); Young's modulus 14% low and 20% (32 cases); index 7% high and 11% (18 cases); dielectric constant κ 4% high and 24% (8 cases, and 2 with no value); Tauc gap 22% low and 29% (27 cases). Over amorphous materials of all sorts, they were 1% high and 2% for 50 bond lengths, and 1% high and 13% for 53 coordination numbers. Between like materials the Tauc gap did no better than predicting no change. There were too few cases to judge dielectric constant κ. No formation energy or thermal conductivity was compared.", "properties": {"density": {"bar": "met", "least_change_taken_as_resolved": "10%"}, "Young's modulus": {"bar": "missed, with an error in a change of 20%, against a bar of 13% and 44% for predicting no change", "least_change_taken_as_resolved": "22%"}, "refractive index": {"bar": "missed, with an error in a change of 11%, against a bar of 3.5% and 22% for predicting no change", "least_change_taken_as_resolved": "13%"}, "mean bond length": {"bar": "missed, with an error in a change of 2.7% among films, against a bar of 2% and 22% for predicting no change", "least_change_taken_as_resolved": "4%"}, "mean coordination number": {"bar": "missed, with an error in a change of 13% (15% among films), against a bar of 10% and 69% for predicting no change", "least_change_taken_as_resolved": "17%"}}, "failed": {"Tauc gap, between like materials": "an error in a change of 29%, against a bar of 9% and 24% for predicting no change"}}, "atoms_in_the_cell": {"Ge": 38, "S": 32, "Te": 30}, "density_g_per_cm3": 4.295, "youngs_modulus_gpa": 22.85, "mean_coordination": 2.7, "mean_bond_length_angstrom": 2.484, "formation_energy_ev_per_atom": -0.099, "static_dielectric_constant": 17.423, "refractive_index": 3.266, "tauc_gap_ev": 0.903, "bulk_modulus_gpa": 16.267, "shear_modulus_gpa": 9.025, "electronic_dielectric_constant": 9.482, "hse06_gap_between_levels_at_gamma_ev": 1.087, "failures": [], "structure_from_the_learned_potential": {"cubic_cell_side_angstrom": 14.367, "positions_angstrom": {"Ge": [[5.811, 3.264, 4.509], [8.716, 2.998, 11.746], [0.309, 1.537, 14.118], [4.708, 12.591, 5.566], [12.2, 8.876, 6.112], [1.157, 11.832, 0.728], [9.11, 2.096, 5.12], [2.764, 0.644, 10.973], [6.025, 8.702, 4.306], [5.142, 1.054, 11.841], [1.379, 10.393, 10.553], [7.515, 4.027, 7.621], [5.038, 1.071, 7.697], [7.876, 13.18, 12.683], [12.202, 11.97, 4.876], [2.362, 7.146, 1.928], [12.869, 11.964, 8.489], [14.286, 4.482, 11.46], [9.227, 7.722, 3.256], [5.046, 9.311, 6.553], [11.777, 3.464, 13.651], [11.596, 1.193, 12.526], [12.558, 8.656, 9.523], [5.792, 10.668, 2.674], [10.229, 2.102, 8.444], [8.898, 9.765, 1.229], [2.225, 4.677, 4.222], [5.201, 6.509, 3.451], [11.685, 4.416, 8.75], [8.05, 10.749, 11.969], [4.984, 4.597, 10.056], [12.436, 13.714, 1.778], [4.384, 8.805, 10.716], [2.623, 9.952, 1.375], [11.895, 6.16, 4.815], [0.875, 12.621, 5.654], [4.617, 11.558, 12.387], [8.719, 1.848, 1.554]], "S": [[13.636, 0.222, 12.644], [3.643, 0.104, 6.075], [4.607, 12.494, 3.299], [7.043, 1.394, 4.49], [4.346, 6.288, 1.414], [1.648, 8.3, 0.166], [10.038, 0.715, 6.591], [3.46, 10.89, 6.35], [10.794, 10.587, 5.917], [13.239, 3.146, 10.009], [4.76, 10.121, 0.714], [6.854, 4.981, 3.546], [7.79, 7.807, 1.528], [3.646, 6.174, 5.041], [10.575, 9.373, 2.64], [14.104, 10.964, 4.386], [13.059, 13.397, 6.44], [7.965, 2.342, 8.991], [9.07, 4.159, 6.043], [10.955, 13.004, 3.403], [10.364, 5.813, 3.216], [10.313, 2.217, 3.264], [12.637, 5.325, 12.758], [2.606, 8.893, 3.347], [13.164, 6.554, 9.206], [13.664, 9.612, 7.699], [10.902, 7.11, 6.604], [7.71, 11.551, 1.903], [0.955, 5.566, 2.577], [13.295, 7.88, 4.439], [5.44, 3.623, 6.734], [8.069, 8.259, 5.104]], "Te": [[1.036, 12.627, 9.004], [1.157, 6.491, 10.365], [10.208, 14.292, 0.068], [9.656, 11.361, 9.927], [3.095, 2.465, 9.057], [4.215, 7.525, 8.24], [10.809, 0.163, 10.247], [9.389, 4.074, 14.361], [4.311, 12.86, 9.817], [13.104, 2.797, 1.38], [1.968, 12.161, 12.629], [6.088, 3.501, 12.362], [3.606, 2.668, 3.317], [6.878, 13.999, 10.285], [6.904, 8.375, 11.635], [9.991, 8.76, 9.182], [7.217, 12.455, 6.263], [13.079, 11.253, 0.732], [0.814, 4.271, 6.366], [13.25, 10.082, 11.521], [12.834, 3.747, 5.108], [5.537, 13.785, 13.933], [7.433, 6.193, 9.114], [1.819, 3.251, 12.86], [3.74, 6.356, 11.81], [9.678, 5.357, 10.673], [1.871, 14.341, 1.446], [10.084, 9.955, 13.37], [0.271, 0.31, 3.656], [6.869, 10.374, 8.016]]}}, "structure_relaxed_by_dft": {"cubic_cell_side_angstrom": 14.332, "positions_angstrom": {"Ge": [[5.849, 3.319, 4.523], [8.676, 2.881, 11.568], [0.273, 1.468, 14.115], [4.627, 12.497, 5.616], [12.193, 8.895, 6.057], [0.889, 11.689, 0.762], [9.084, 2.083, 5.124], [2.51, 0.479, 10.819], [5.999, 8.678, 4.342], [4.961, 1.02, 11.703], [1.4, 10.359, 10.577], [7.529, 4.087, 7.691], [5.263, 1.11, 7.539], [7.883, 13.496, 12.42], [12.168, 12.038, 4.715], [2.304, 7.052, 2.01], [12.753, 11.982, 8.319], [14.326, 4.455, 11.489], [9.201, 7.679, 3.262], [5.097, 9.274, 6.609], [11.737, 3.485, 13.622], [11.568, 1.244, 12.426], [12.653, 8.569, 9.444], [5.674, 10.597, 2.702], [10.287, 2.133, 8.329], [8.813, 9.755, 1.261], [2.255, 4.547, 4.272], [5.188, 6.498, 3.49], [11.736, 4.594, 8.81], [8.02, 10.959, 11.903], [4.997, 4.583, 10.037], [12.339, 13.702, 1.631], [4.411, 8.796, 10.704], [2.445, 9.892, 1.482], [11.886, 6.167, 4.806], [0.91, 12.634, 5.392], [4.687, 11.537, 12.541], [8.642, 1.939, 1.554]], "S": [[13.582, 0.22, 12.582], [3.601, 0.012, 6.285], [4.437, 12.386, 3.348], [7.01, 1.404, 4.54], [4.305, 6.222, 1.47], [1.52, 8.188, 0.266], [9.954, 0.644, 6.565], [3.443, 10.787, 6.464], [10.814, 10.628, 5.82], [13.245, 3.189, 9.992], [4.597, 10.047, 0.769], [6.892, 5.005, 3.516], [7.738, 7.771, 1.547], [3.63, 6.103, 5.08], [10.544, 9.329, 2.608], [14.038, 11.081, 4.036], [13.112, 13.375, 6.327], [7.985, 2.327, 9.046], [9.096, 4.132, 6.09], [10.844, 13.094, 3.342], [10.365, 5.778, 3.205], [10.238, 2.31, 3.257], [12.683, 5.336, 12.767], [2.54, 8.784, 3.447], [13.366, 6.508, 8.951], [13.684, 9.642, 7.617], [10.871, 7.153, 6.568], [7.578, 11.515, 1.922], [0.933, 5.424, 2.658], [13.285, 7.88, 4.386], [5.469, 3.756, 6.728], [8.063, 8.222, 5.119]], "Te": [[0.909, 12.629, 9.059], [1.326, 6.393, 10.35], [10.121, 0.028, 0.036], [9.802, 11.401, 9.933], [3.251, 2.33, 9.018], [4.265, 7.464, 8.275], [10.851, 0.145, 10.142], [9.344, 4.111, 14.32], [4.159, 12.608, 9.892], [13.043, 2.72, 1.416], [1.99, 12.059, 12.723], [6.102, 3.417, 12.283], [3.676, 2.561, 3.389], [6.589, 13.967, 9.973], [6.993, 8.507, 11.592], [10.083, 8.743, 9.211], [7.184, 12.329, 6.074], [12.726, 11.226, 0.396], [0.84, 4.073, 6.408], [13.303, 9.783, 11.574], [12.777, 3.732, 5.17], [5.605, 13.809, 13.878], [7.404, 6.271, 9.213], [1.846, 3.161, 12.906], [3.841, 6.334, 11.87], [9.61, 5.371, 10.788], [1.795, 14.206, 1.422], [10.001, 9.999, 13.367], [0.494, 0.604, 3.727], [6.967, 10.388, 7.998]]}}, "run_times": ["melt and quench on a learned NEP in LAMMPS, and an anneal on PET-MAD-S 1.6, 6 runs (100 atoms): 771 to 1,699 s each on 4 vCPUs (AMD EPYC, Intel Xeon).", "r²SCAN+rVV10 relaxation in VASP, 6 runs (100 atoms): 484 to 1,512 s each on 16 vCPUs (AMD EPYC, Intel Xeon).", "r²SCAN response to a field in VASP, with no result: 10,956 s on 16 vCPUs (AMD EPYC).", "r²SCAN+rVV10 elastic constants in VASP, 6 runs (100 atoms): 891 to 1,685 s each on 16 vCPUs (AMD EPYC, Intel Xeon).", "HSE06 levels in VASP, 4 runs (100 atoms): 195 to 275 s each on 16 vCPUs (AMD EPYC, Intel Xeon).", "r²SCAN optical spectrum in VASP, 4 runs (100 atoms): 588 to 761 s each on 16 vCPUs (AMD EPYC, Intel Xeon).", "r²SCAN response to a field in VASP, 3 runs (100 atoms): 1,357 to 2,914 s each on 16 vCPUs (AMD EPYC, Intel Xeon).", "r²SCAN+rVV10 force constants in VASP, 3 runs (100 atoms): 563 to 778 s each on 16 vCPUs (AMD EPYC)."]}